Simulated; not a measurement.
{"formula": "HgTeI", "space_group": "C2/m", "property": "relaxed structure and formation energy", "method": {"name": "r²SCAN+rVV10", "program": "dft", "known_error": "On layered crystals in our tests, it missed measured formation enthalpies by 0.08 eV per atom and volumes by 1.9% on average. Its competing phases and elements may have used any of our builds. Put on one zero, their energies agreed within 0.13 meV per atom in nine of ten, but about one magnetic run in fifty ended in another state."}, "notes": ["The values with spin–orbit coupling rest on a further run, with no atom moved. All the others leave it out.", "The hull is built from a list of measured and predicted phases of these elements, in the same method. Most of those were relaxed by a learned potential and then loosely by DFT, which in a few left the potential's cell as it was.", "Our list of phases has no other structure of this formula, so none was compared."], "caution": "Some of these results are doubtful; see the notes after them.", "values": {"formation_energy_eV_per_atom": -0.235, "energy_above_hull_meV_per_atom": 21, "cohesive_energy_eV_per_atom": 1.8, "band_gap_eV": 0.88, "gap_is_direct": false, "least_direct_gap_eV": 1.18, "density_g_per_cm3": 6.85, "volume_Å3_per_atom": 36.77, "magnetic_order": "none", "formation_energy_with_spin_orbit_eV_per_atom": -0.237, "band_gap_with_spin_orbit_eV": 0.84, "least_direct_gap_with_spin_orbit_eV": 1.14, "dimensions_of_bonding": 2, "is_polar": false, "nearest_neighbours_Å": {"Te–Te": 2.79, "Hg–Te": 2.8, "Hg–I": 2.84}, "neighbours": {"Hg": "2 Te at 2.80 Å and 2 I at 2.84 and 2.99 Å [HgTe₂I₂, with angles of 92, 107, 109 and 120°]", "Te": "1 Te at 2.79 Å and 2 Hg at 2.80 Å", "I": "2 Hg at 2.84 and 2.99 Å (88° apart)"}, "lowest_mixture_of_other_formulas": [{"formula": "Hg3Te2I2", "space_group": "C2/c", "share_of_atoms": 0.467, "formation_energy_eV_per_atom": -0.29, "structure_is_from": "the Materials Project"}, {"formula": "Hg2TeI3", "space_group": "P2_1/c", "share_of_atoms": 0.4, "formation_energy_eV_per_atom": -0.301, "structure_is_by_analogy": true}, {"formula": "Te", "share_of_atoms": 0.133}], "energy_above_that_mixture_meV_per_atom": 21}, "structure": {"cell": {"a": 12.761, "b": 4.539, "c": 7.672, "beta": 96.84}, "sites": [["Hg", "4i", 0.0763, 0, 0.283], ["Te", "4i", 0.3959, 0, 0.9192], ["I", "4i", 0.1496, 0, 0.6473]], "relaxed_in": "r²SCAN+rVV10", "before_relaxation": {"source": "a calculated one from the Alexandria database", "space_group": "P-1", "cell": {"a": 4.65, "b": 7.096, "c": 7.883, "alpha": 79.82, "beta": 89.96, "gamma": 71.23}, "sites": [["Hg", "2i", 0.0679, 0.3608, 0.2888], ["Te", "2i", 0.4021, 0.6997, 0.9039], ["I", "2i", 0.1442, 0.2035, 0.6561]]}}, "notes_on_the_results": {"notes": ["DFT reaches this structure both by itself and after a learned potential has taken the relaxation's first steps. No distortion of lower symmetry was looked for, except any that an order of spins or orbitals brings, so the crystal may be unstable against one.", "The crystal's relaxation began in space group P-1 with 6 atoms in the primitive cell, and ended within 0.03 Å of the higher symmetry of space group C2/m.", "Through its 2 Te and 2 I, Hg shares an edge with 1 Hg, and corners with 2 Hg (Hg–Te–Hg 109°).", "The strongest bonds, judged by their lengths, form layers, and the shortest contact between those is Te–I at 3.56 Å.", "The formation energy is relative to solid Hg, trigonal Te and solid I₂.", "The relaxed crystal is itself among the listed phases, one from Alexandria.", "No moments survive from a start with parallel spins.", "The band gap is indirect, from the zone-boundary point k = (1, 0, −0.5) to a point near k = (0.52, 0, 0.14). The least direct gap lies at a point near k = (0.52, 0, 0.14). Here k is in the reciprocal axes of the conventional cell.", "At its size, the gap in r²SCAN+rVV10 is typically 20 to 40% too narrow, by our tests, and can be under half the real one."]}, "run_times": {"relaxation_and_ground_state": ["The learned potential PET-MAD, first guess at the structure, which DFT may not use (6 atoms): 14 s on 4 vCPUs (AMD EPYC).", "r²SCAN+rVV10 single point, 3 runs (6 atoms): from 4 s (30 k-points) to 20 s (48 k-points, spin-polarised) on 4 vCPUs, summing to 34 s.", "r²SCAN+rVV10 relaxation, 4 runs (6 atoms): from 17 s (30 k-points, 8 steps) to 82 s (192 k-points, 7 steps) on 4 vCPUs (Intel Xeon), summing to 2.3 min.", "r²SCAN+rVV10 single point with band energies (6 atoms, 48 k-points, bands at 186 k-points): 11 s on 16 vCPUs (AMD EPYC).", "r²SCAN+rVV10 single point with band energies, 2 runs (6 atoms, 48 k-points): 9 s (bands at 61 k-points) and 15 s (bands at 44 k-points) on 4 vCPUs.", "r²SCAN+rVV10+SOC single point with band energies (6 atoms, 30 k-points, bands at 13 k-points): 14 s on 4 vCPUs (Intel Xeon 6975P-C).", "Together these used 18 vCPU-minutes."]}}